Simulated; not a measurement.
{"formula": "BiMoO4F", "space_group": "C2/m", "property": "relaxed structure and formation energy", "method": {"name": "r²SCAN", "program": "dft", "known_error": "On oxides and halides in our tests, it missed measured formation enthalpies by 0.07 eV per atom and volumes by 1% on average. Its competing phases and elements may have used one too. Put on one zero, their energies agreed within 0.13 meV per atom in nine of ten, but about one magnetic run in fifty ended in another state."}, "notes": ["A learned potential took the relaxation's first steps, and DFT finished it. No distortion of lower symmetry was looked for, except any that an order of spins or orbitals brings, so the crystal may be unstable against one.", "The values with spin–orbit coupling rest on a further run, with no atom moved. All the others leave it out. In our tests on four compounds of Pb, formation energies lay 0.12 eV per atom below measured enthalpies on average without the coupling, and 0.03 below with it.", "The hull is built from a list of measured and predicted phases of these elements, in the same method. Most of those were relaxed by a learned potential and then loosely by DFT, which in a few left the potential's cell as it was.", "In our tests the cohesive energies of 22 transition metals missed by 0.4 eV per atom on average, and a compound carries its elements' errors in proportion.", "Without spin–orbit coupling, which lowers free atoms of Tl, Pb, Bi and Po, the cohesive energy is too high.", "A label such as O1 counts that element's sites, in the structure's order.", "With spin–orbit coupling a gap in r²SCAN is usually too narrow, so it needn't be nearer the real one than the gap without."], "caution": "Some of these results are doubtful; see the notes after them.", "values": {"formation_energy_eV_per_atom": -2.037, "energy_above_hull_meV_per_atom": 14, "cohesive_energy_eV_per_atom": 4.92, "band_gap_eV": 3.77, "gap_is_direct": false, "least_direct_gap_eV": 3.89, "density_g_per_cm3": 5.21, "volume_Å3_per_atom": 17.68, "magnetic_order": "none", "formation_energy_with_spin_orbit_eV_per_atom": -1.955, "band_gap_with_spin_orbit_eV": 3.53, "least_direct_gap_with_spin_orbit_eV": 3.65, "dimensions_of_bonding": 3, "is_polar": false, "nearest_neighbours_Å": {"Mo–O": 1.73, "Bi–F": 2.19}, "neighbours": {"Bi": "2 F at 2.19 and 2.39 Å and 6 O (4 at 2.24 to 2.50 and 2 at 2.97 Å)", "Mo": "4 O (1 at 1.73, 1 at 1.77 and 2 at 1.78 Å) [MoO₄ tetrahedron, angles 105 to 111°]", "O1": "1 Mo at 1.77 Å and 1 Bi at 2.24 Å (Mo–O–Bi 159°)", "O2": "1 Mo at 1.73 Å and 1 Bi at 2.50 Å (Mo–O–Bi 165°)", "O3": "1 Mo at 1.78 Å and 2 Bi at 2.33 and 2.97 Å", "F": "2 Bi at 2.19 and 2.39 Å (112° apart)"}, "shortest_distances_of_other_pairs_Å": {"Bi–Mo": 3.7, "Bi–Bi": 3.8}, "lowest_mixture_of_other_formulas": [{"formula": "Bi2Mo3O12", "space_group": "P2_1/c", "share_of_atoms": 0.809, "formation_energy_eV_per_atom": -1.909, "structure_is_from": "the Materials Project"}, {"formula": "BiF3", "space_group": "Pnma", "share_of_atoms": 0.191, "formation_energy_eV_per_atom": -2.612}], "energy_above_that_mixture_meV_per_atom": 6}, "structure": {"cell": {"a": 9.781, "b": 7.446, "c": 7.134, "beta": 107.71}, "sites": [["Bi", "4i", 0.2009, 0, 0.1305], ["Mo", "4i", 0.3493, 0, 0.7112], ["O", "4i", 0.2487, 0, 0.4589], ["O", "4i", 0.4684, 0, 0.2613], ["O", "8j", 0.1935, 0.3111, 0.1646], ["F", "4i", 0.011, 0, 0.8264]], "relaxed_in": "r²SCAN", "before_relaxation": {"source": "a calculated one from the Alexandria database", "space_group": "C2/m", "cell": {"a": 9.835, "b": 7.542, "c": 7.267, "beta": 107.94}, "sites": [["Bi", "4i", 0.2008, 0, 0.134], ["Mo", "4i", 0.3481, 0, 0.7125], ["O", "4i", 0.2459, 0, 0.4603], ["O", "4i", 0.4673, 0, 0.2604], ["O", "8j", 0.1942, 0.31, 0.1632], ["F", "4i", 0.0158, 0, 0.8299]]}}, "notes_on_the_results": {"notes": ["Through its 6 O and 2 F, Bi shares edges with 3 Bi and 1 Mo, and corners with 4 Mo. Through its 4 O, Mo shares an edge with 1 Bi, and corners with 4 Bi.", "The formation energy is relative to rhombohedral Bi, bcc Mo, O₂ molecules and F₂ molecules.", "The crystal lies 14 meV per atom above another structure of this formula, one built by analogy with a form of YMoO₄F, in space group P2_1/c. That structure has a formation energy of −2.051 eV per atom and 15.2 Å³ per atom, and is listed with 28 atoms in its primitive cell. On its own mesh of k-points, that structure's gap is 3.4 eV in r²SCAN.", "No moments survive from a start with parallel spins.", "The band gap is indirect, from a point near k = (0.59, 0, 0.24) to the zone-boundary point k = (1, 0, −0.5). The least direct gap lies at a point near k = (0.79, 0, 0.3). Here k is in the reciprocal axes of the conventional cell.", "Without spin–orbit coupling, a wide gap in r²SCAN of an oxide of Bi is typically within about 10% of the measured edge of absorption."]}, "run_times": {"relaxation_and_ground_state": ["The learned potential PET-MAD, first guess at the structure, which DFT may not use (14 atoms): 15 s on 4 vCPUs (AMD EPYC).", "r²SCAN single point, 2 runs (14 atoms): 6 s (30 k-points) and 12 s (45 k-points, spin-polarised) on 4 vCPUs (AMD EPYC).", "r²SCAN single point (14 atoms, 180 k-points): 8 s on 16 vCPUs (AMD EPYC).", "r²SCAN relaxation (14 atoms, 45 k-points, 8 steps): 9 s on 16 vCPUs (AMD EPYC).", "r²SCAN single point with band energies (14 atoms, 45 k-points, bands at 108 k-points): 10 s on 16 vCPUs (AMD EPYC).", "r²SCAN single point with band energies, 2 runs (14 atoms, 45 k-points): 13 s (bands at 42 k-points) and 15 s (bands at 51 k-points) on 4 vCPUs (AMD EPYC).", "r²SCAN+SOC single point with band energies, 2 runs (14 atoms, 30 k-points): 8 s (bands at 13 k-points) and 12 s (with a search for the band edges over many further k-points) on 16 vCPUs (AMD EPYC).", "Together these used 17 vCPU-minutes."]}}